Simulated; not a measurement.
{"formula": "YScCSe", "space_group": "P-6m2", "property": "electric field gradients and quadrupole couplings", "method": {"name": "r²SCAN", "program": "dft", "known_error": "In our tests on 74 crystals, 83 quadrupole couplings of various elements lay typically 10% from the measured ones, and within 25% four times in five, though small ones can be far off."}, "notes": ["The gradients are for atoms at rest. Vzz is the tensor's principal value of largest size. A coupling is the size of eQVzz/h, for the isotope's tabulated quadrupole moment Q (Stone, IAEA, INDC(NDS)-0833, 2021). A site's number counts its element's sites in the structure's order."], "caution": "Some of these results are doubtful; see the notes after them.", "values": {"sites": {"Y": {"Vzz_1e21_V_per_m2": 0.36, "asymmetry": 0.0}, "Sc": {"Vzz_1e21_V_per_m2": 0.33, "asymmetry": 0.0, "Vzz_axis": "along c", "isotope": "45Sc", "quadrupole_coupling_size_MHz": 1.75, "highest_NQR_line_MHz": 0.376}, "C": {"Vzz_1e21_V_per_m2": 0.28, "asymmetry": 0.0}, "Se1": {"Vzz_1e21_V_per_m2": 3.4, "asymmetry": 0.0}, "Se2": {"Vzz_1e21_V_per_m2": 7.18, "asymmetry": 0.0}}}, "structure": {"cell": {"a": 3.642, "c": 12.769}, "sites": [["Y", "2g", 0, 0, 0.3421], ["Sc", "2h", "1/3", "2/3", 0.1434], ["C", "2i", "2/3", "1/3", 0.2373], ["Se", "1a", 0, 0, 0], ["Se", "1d", "1/3", "2/3", 0.5]], "relaxed_in": "r²SCAN", "starting_structure": "a calculated one from the Open Quantum Materials Database"}, "ground_state": {"method": "r²SCAN", "program": "dft", "energy_above_hull_meV_per_atom": 37, "magnetic_order": "none"}, "notes_on_the_results": {"notes": ["At Y, C, Se1 and Se2, a coarser mesh of k-points may change the gradient by up to a quarter, or by 0.04 × 10²¹ V/m² where it is small.", "The remaining notes are on the crystal's structure and ground state.", "The ground state's bands, in r²SCAN, touch or overlap only slightly, and that functional can close a real gap."]}, "run_times": {"this_property": ["r²SCAN single point with electric field gradients (8 atoms, 3,388 k-points): 21 s on 16 vCPUs (Intel Xeon).", "r²SCAN single point with electric field gradients (8 atoms, 1,500 k-points): 32 s on 4 vCPUs (Intel Xeon).", "Together these used 7.7 vCPU-minutes."]}}